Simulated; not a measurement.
{"formula": "ZrSeS", "space_group": "Pmn2_1", "property": "one free layer's structure and bands, and the energy to peel it off the crystal", "method": {"name": "r²SCAN+rVV10, with HSE06 for the gap that is marked so", "program": "dft", "known_error": "In our tests its exfoliation energies lay within the wide scatter of measurements for three crystals and 35% under the one measurement for a fourth, the gaps of 11 monolayers were on average a fifth narrower than tunnelling spectra give on a substrate (which itself narrows them), and the ionisation energies of three dichalcogenides were within 0.15 eV of the usual values on a substrate, so that with the narrow gaps their affinities came out 0.4 to 0.6 eV too large, while wide-gap BN's ionisation energy was 1.5 eV too small. Those tests were all without HSE06."}, "notes": ["The layer's values leave out spin–orbit coupling.", "The shortest contact between the crystal's layers is Se–Se.", "The layer was relaxed with about 14 Å of vacuum between its images, keeping its symmetry, and wasn't tested for distortions or unstable vibrations. Its cell is converged to about 0.3% by its stress, with any steps made between relaxations in fixed cells.", "The space group and the ground state are the bulk crystal's, as are the sizes of the errors in the later notes, though their warnings about the method hold for the layer too."], "caution": "Some of these results are doubtful; see the notes after them.", "structure": {"free_layer": {"layer_group_in_its_standard_setting": "p2/m11", "cell": {"a": 3.731, "b": 6.462, "gamma": 90.0}, "columns": ["element", "x", "y", "height_Å"], "atoms": [["Zr", 0.0, 0.0, 0.0], ["Zr", 0.5, 0.5, 0.0], ["Se", 0.5, 0.8342, -1.608], ["Se", 0.5, 0.1658, 1.608], ["S", 0.0, 0.3324, -1.401], ["S", 0.0, 0.6676, 1.401]], "relaxed_in": "r²SCAN+rVV10"}, "bulk_crystal": {"cell": {"a": 3.731, "b": 6.462, "c": 12.319}, "sites": [["Zr", "2a", 0, 0.0925, -0.0004], ["Zr", "2a", 0, 0.4077, 0.5], ["Se", "2a", 0, 0.0733, 0.3699], ["Se", "2a", 0, 0.7414, 0.6301], ["S", "2a", 0, 0.4247, 0.8857], ["S", "2a", 0, 0.7596, 0.114]], "relaxed_in": "r²SCAN+rVV10", "starting_structure": "a calculated one from the Open Quantum Materials Database"}}, "values": {"exfoliation_energy_meV_per_Å2": 16.7, "exfoliation_energy_meV_per_atom": 67, "exfoliation_energy_from_a_better_stacking_meV_per_Å2": 16.9, "layer_band_gap_eV": 0.9, "layer_gap_is_direct": null, "layer_least_direct_gap_eV": 0.99, "layer_least_direct_gap_at": "Γ", "layer_band_gap_hse06_eV": 1.3, "layer_ionisation_energy_eV": 6.21, "layer_electron_affinity_eV": 5.31, "layer_magnetic_order": "none", "layer_thickness_between_outermost_nuclei_Å": 3.22, "layer_strain_when_freed_percent": 0.0, "layer_spacing_in_the_crystal_Å": 6.16, "shortest_contact_between_layers_Å": 3.69}, "ground_state": {"method": "r²SCAN+rVV10", "program": "dft", "energy_above_hull_meV_per_atom": 10, "magnetic_order": "none"}, "notes_on_the_results": {"notes": ["By an estimate from runs of rigid layers, the crystal would gain 0.2 meV/Å² by sliding its layers to another stacking.", "The layer's gap comes out indirect, with its valence top at Γ and its conduction bottom at S, but by under 0.1 eV, too little for the method to settle.", "In HSE06, by the DFT code, at the same positions and without spin–orbit coupling, the layer's gap is 1.30 eV, direct or nearly so. The crystal's gap in HSE06 is 1.22 eV.", "The remaining notes are on the crystal's structure and ground state.", "The crystal's relaxation moved far from the starting structure.", "Another structure of this formula, one from the Materials Project in space group P3m1, lies 9 meV per atom below the crystal.", "At its size, the gap in r²SCAN+rVV10 is typically 20 to 40% too narrow, by our tests, and can be under half the real one."]}, "run_times": {"this_property": ["r²SCAN+rVV10 single point, 3 runs: from 11 s (6 atoms, 45 k-points, cell with vacuum) to 22 s (12 atoms, 135 k-points) on 4 vCPUs (Intel Xeon), summing to 45 s.", "r²SCAN+rVV10 single point, 4 runs (12 atoms, 135 k-points): 11 to 17 s each on 16 vCPUs, summing to 54 s.", "r²SCAN+rVV10 relaxation in a fixed cell, 3 runs (6 atoms, 45 k-points, cell with vacuum, 4 steps): 7 s each on 16 vCPUs (AMD EPYC), summing to 21 s.", "r²SCAN+rVV10 single point with band energies (6 atoms, 45 k-points, bands at 107 k-points, cell with vacuum): 8 s on 16 vCPUs (Intel Xeon).", "r²SCAN+rVV10 single point with band energies (6 atoms, 45 k-points, bands at 20 k-points, cell with vacuum): 13 s on 4 vCPUs (Intel Xeon).", "HSE06 single point with band energies (6 atoms, 50 k-points, bands at 3 k-points): 16 s on 32 vCPUs (Intel Xeon).", "HSE06 single point (12 atoms, 64 k-points): 24 s on 16 vCPUs (AMD EPYC).", "Together these used 41 vCPU-minutes."]}}